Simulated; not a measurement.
{"formula": "Ca5Cu2N4", "space_group": "P4/ncc", "property": "effective masses", "method": {"name": "r²SCAN without spin–orbit coupling or phonons, as the bare bands' conductivity masses, averaged over each edge's carriers at 300 K", "program": "The DFT code and BoltzTraP2 26.3.1"}, "notes": ["A carrier's mass is the harmonic mean over directions.", "The distance to the next band is the least at one k-point, among the states within 0.1 eV of the edge.", "Spin–orbit coupling splits a degenerate valence top, and can make the holes' density-of-states mass lighter."], "caution": "Some of these results are doubtful; see the notes after them.", "structure": {"origin_choice": 2, "cell": {"a": 7.968, "c": 12.321}, "sites": [["Ca", "4c", 0.25, 0.25, 0.1386], ["Ca", "16g", 0.078, 0.6331, 0.0899], ["Cu", "8f", 0.0924, 0.9076, 0.25], ["N", "16g", 0.052, 0.6365, 0.895]], "relaxed_in": "r²SCAN", "starting_structure": "a calculated one from the Materials Project"}, "values": {"electron_mass_mₑ": 1.0, "electron_masses_by_direction_mₑ": {"in the ab plane": 0.75, "along c": 3.5}, "electron_density_of_states_mass_mₑ": 1.2, "effective_density_of_conduction_states_at_300_K_per_cm3": 3.5e+19, "conduction_bottom_at": "Γ", "distance_to_the_next_conduction_band_eV": 0.0, "hole_mass_mₑ": 6.9, "hole_masses_by_direction_mₑ": {"in the ab plane": 14, "along c": 3.5}, "hole_density_of_states_mass_mₑ": 16, "effective_density_of_valence_states_at_300_K_per_cm3": 1.6e+21, "valence_top_at": "Γ", "distance_to_the_next_valence_band_eV": 0.0}, "ground_state": {"method": "r²SCAN", "program": "dft", "energy_above_hull_meV_per_atom": 0, "magnetic_order": "none"}, "notes_on_the_results": {"notes": ["Two bands meet at the valence top, to within 5 meV.", "The gap of these bands, 0.54 eV, is well under HSE06's with spin–orbit coupling, 1.19, so their edges may be other states than the real ones, or have other shapes.", "The remaining notes are on the crystal's structure and ground state.", "At its size, the gap in r²SCAN is typically 20 to 40% too narrow, by our tests, and can be under half the real one."], "on_the_method": {"known_error": "We have no test on bands as narrow as its holes', whose masses depend strongly on the functional, and whose real carriers often hop as small polarons."}}, "run_times": {"this_property": ["r²SCAN single point with band energies, 7 runs (44 atoms, 36 k-points): from 15 s (bands at 1 k-point) to 2.2 min (bands at 320 k-points) on 16 vCPUs (AMD EPYC), summing to 7.3 min.", "BoltzTraP2, band interpolation and Boltzmann transport (44 atoms, 16 bands, 312 irreducible k-points): 7 s on 4 vCPUs (AMD EPYC).", "Together these used 2.0 vCPU-hours."]}}